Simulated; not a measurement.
{"material": "amorphous GeS", "nominal_atomic_percent": {"Ge": 50.0, "S": 50.0}, "how_its_cells_were_made": "A learned potential (a NEP) cooled 6 melts of about 100 atoms (starting temperature 1200 K) at 0.7 K/ps, under 0.3 GPa, and another, PET-MAD, annealed them. VASP, in r²SCAN+rVV10 without spin, then relaxed each glass's atoms and volume at 0 K. The melts were cooled under a load, which was chosen to bring six trial glasses near their measured densities. So fast a quench leaves more disorder than a real glass has, and the composition may really crystallise or unmix.", "cell": "Number 1 of 6. One cell's values scatter about the glass's.", "atoms_in_the_cell": {"Ge": 50, "S": 50}, "structure": {"method": "A learned potential's quench, last relaxed in r²SCAN+rVV10 by our DFT code.", "cubic_cell_side_angstrom": 13.297, "positions_angstrom": {"Ge": [[9.71, 6.67, 11.9], [13.26, 13.13, 2.72], [13.02, 9.02, 1.45], [7.25, 4.21, 5.76], [12.74, 12.51, 5.92], [9.94, 5.14, 8.17], [7.07, 11.75, 0.08], [9.66, 9.06, 4.59], [0.89, 12.65, 10.05], [9.46, 0.45, 11.48], [8.79, 12.44, 3.64], [11.29, 4.51, 0.98], [7.83, 7.72, 10.25], [10.89, 1.91, 7.3], [7.61, 2.22, 12.12], [6.24, 5.94, 7.34], [1.88, 3.53, 1.23], [13.05, 2.9, 6.21], [9.49, 10.37, 6.77], [12.07, 9.41, 11.48], [0.15, 10.66, 3.25], [4.78, 8.16, 8.13], [1.85, 1.58, 6.69], [11.52, 9.98, 8.31], [12.95, 2.62, 0.85], [3.18, 9.52, 2.02], [3.32, 6.06, 12.19], [5.45, 2.48, 3.92], [6.46, 12.49, 10.2], [4.87, 7.1, 4.61], [0.09, 7.03, 9.41], [6.55, 4.54, 9.34], [3.35, 2.78, 5.16], [5.28, 1.22, 1.74], [0.34, 4.45, 11.09], [12.08, 0.84, 10.67], [0.87, 10.66, 8.46], [1.93, 4.15, 3.66], [3.52, 10.38, 11.49], [3.9, 2.68, 0.11], [11.4, 7.07, 1.57], [2.5, 0.95, 9.06], [3.54, 2.47, 10.81], [3.85, 12.57, 3.04], [4.43, 12.61, 8.71], [6.01, 10.76, 6.01], [9.07, 5.87, 3.68], [7.79, 4.17, 1.41], [7.11, 9.4, 2.43], [2.22, 5.68, 6.62]], "S": [[6.12, 0.36, 12.13], [8.55, 3.57, 9.17], [6.16, 10.57, 11.35], [2.71, 4.53, 10.36], [6.42, 6.01, 11.03], [11.96, 0.61, 1.08], [9.29, 12.05, 12.95], [9.76, 10.42, 2.83], [13.07, 3.75, 4.06], [7.59, 8.1, 4.4], [9.19, 12.39, 5.91], [11.09, 7.21, 3.95], [11.9, 0.52, 4.36], [7.5, 1.79, 1.32], [2.28, 10.29, 3.91], [8.35, 6.9, 8.01], [0.75, 9.21, 10.39], [3.91, 4.25, 6.82], [6.93, 2.0, 5.58], [1.65, 12.7, 6.02], [0.32, 4.85, 7.33], [10.16, 4.44, 12.34], [1.18, 5.33, 13.27], [11.98, 7.21, 11.87], [12.51, 10.35, 5.26], [2.24, 6.37, 4.43], [9.47, 4.6, 5.7], [3.6, 10.52, 9.04], [11.85, 13.04, 7.83], [4.74, 4.74, 0.2], [4.0, 11.3, 1.06], [2.39, 12.45, 11.77], [9.37, 7.58, 0.72], [6.37, 4.59, 3.57], [5.53, 2.55, 9.72], [9.88, 3.7, 2.56], [12.33, 10.59, 0.03], [4.84, 8.07, 2.42], [11.71, 7.71, 8.0], [4.4, 9.14, 5.98], [5.04, 12.69, 6.54], [6.49, 11.29, 3.86], [10.42, 10.22, 10.33], [0.26, 2.2, 11.99], [1.76, 8.27, 0.86], [7.36, 10.04, 7.61], [2.49, 7.4, 7.96], [8.53, 12.96, 9.51], [11.88, 2.64, 9.31], [1.96, 0.75, 2.57]]}}, "density": {"method": "The volume that VASP's r²SCAN+rVV10 gave after the learned potential's quench.", "known_error": "It was about 4% under the measured density in 32 chalcogenide glasses and films.", "g_per_cm3": 3.7}, "thermal_conductivity": {"method": "Calculated by the harmonic theory of Allen and Feldman, in r²SCAN+rVV10 without spin, by our plane-wave PAW DFT code. That relaxed the cell's atoms again at its volume, to 0.003 eV/Å, and found its force constants by perturbation theory, at 300 eV and Γ. They were interpolated to 4×4×4 wavevectors, with the long-ranged forces of the Born charges. A mode's diffusivity sums its couplings to the others by the heat flux, and we gave that sum's delta function a Gaussian's standard deviation of 0.57 meV, which is four spacings of the lower half of the modes. The modes have Bose–Einstein statistics, and the structure is frozen at every temperature. Anharmonicity, the long free paths of sound waves, any electrons' heat and a film's interfaces are left out.", "known_error": "It usually reads low, and it failed its check on changes. For about 35 chalcogenide glasses and films at room temperature, it gave a median of about 0.75 of the measured value, and 0.6 to 1.15 for eight in ten. Most bulk selenides read about 0.7, as did Ge₂Sb₂Te₅, the best-measured film, while one laboratory's films and two Te-rich glasses mostly read high. It followed the changes among bulk Ge–Ga–Se glasses, but among like tellurides it did worse than assuming none. Other temperatures are unchecked, and many such glasses soften or crystallise below 600 K.", "at_300_k_w_per_m_k": 0.258, "along_x_y_and_z_at_300_k_w_per_m_k": [0.262, 0.244, 0.27], "by_temperature_w_per_m_k": {"100 K": 0.209, "150 K": 0.235, "200 K": 0.248, "250 K": 0.254, "300 K": 0.258, "400 K": 0.263, "500 K": 0.265, "600 K": 0.266}}, "dielectric_response": {"method": "Perturbation theory in r²SCAN+rVV10 by our DFT code, on one shifted k-point, with the ions' part from the harmonic modes at Γ. One soft mode can dominate that part in a cell.", "known_error": "These weren't checked against measurements, and defect levels in a quenched cell's gap can inflate them. In 99 chalcogenide cells the electronic constant was a median 6% above that of a method in VASP, and the static one 9%. In this cell, the program warned that the k-points may be too few for this response.", "electronic_dielectric_constant": 10.2, "static_dielectric_constant": 21.0, "mean_born_charges_e": {"Ge": 2.11, "S": -2.11}}, "run_times": ["r²SCAN+rVV10 relaxation, perturbation theory with a field and Allen–Feldman sums in our DFT code (100 atoms): 592 s on 16 vCPUs (AMD EPYC)."]}